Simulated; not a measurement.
{"formula": "SrIn2Se4", "space_group": "Fddd", "property": "point defect", "of": {"defect": "Mn on In's site", "site": ["In", "32h", 0.0883, 0.0001, 0.9458]}, "method": {"name": "HSE06 supercell at one k-point, with the atoms held where r²SCAN+rVV10 left them after a search in PBEsol, and corrected for its size", "program": "VASP 6.6.1, with our DFT code for the band gap and the permittivities, and pydefect 0.10.1 for the correction", "known_error": "Twelve levels of V to Ni in five semiconductors, none an oxide or halide, lay 0.2 eV too near the valence band on average and up to 0.75."}, "notes": ["Charges from +4 to −2 were calculated, in a supercell of 56 atoms whose images lie 12.9 Å apart. There, at one mean-value k-point, away from Γ, VASP relaxed 43 defect structures with PBEsol, and then, with r²SCAN+rVV10, the best at each charge that the defect held. A relaxation stops, often at its first step in the second functional, once it is predicted to gain under 4 meV more in the first or 8 meV in the second, and that gain is counted. One that runs out of steps may have up to 50 meV left. The size correction (after Kumagai and Oba) uses a static permittivity of 8.7 to 11.7 by axis. Of two sites it is on the one that is lowest at a charge of +4, by 0.17 eV in PBEsol. Its other charges were started only there, and on another site its levels may differ.", "Where Mn has a partly filled d or f shell, its levels are less sure, since its structures and spins come from semilocal functionals, and a hybrid too can misplace such a shell.", "Only the nearest neighbours are listed, so longer bonds may be left out.", "The remaining notes are on the crystal's structure and ground state.", "The gap in r²SCAN+rVV10 is typically 20 to 30% too narrow, by our tests."], "caution": "Some of these results are doubtful; see the notes after them.", "structure": {"origin_choice": 2, "cell": {"a": 13.551, "b": 21.907, "c": 21.977}, "sites": [["Sr", "8a", 0.125, 0.125, 0.125], ["Sr", "8b", 0.125, 0.125, 0.625], ["Sr", "16f", 0.125, 0.3722, 0.125], ["In", "32h", 0.0883, 0.0001, 0.9458], ["In", "32h", 0.1248, 0.2506, 0.4888], ["Se", "32h", 0.0014, 0.0901, 0.4999], ["Se", "32h", 0.0012, 0.3409, 0.2498], ["Se", "32h", 0.0094, 0.0014, 0.1577], ["Se", "32h", 0.0178, 0.2514, 0.5889]], "relaxed_in": "r²SCAN+rVV10", "starting_structure": "a calculated one from the Materials Project"}, "values": {"host_band_gap_eV": 2.55, "stable_charges": [1, 0, -1], "transition_levels": [{"charges": "+1/0", "above_valence_band_eV": 0.12, "below_conduction_band_eV": 2.43}, {"charges": "0/-1", "above_valence_band_eV": 0.63, "below_conduction_band_eV": 1.93}]}, "ground_state": {"method": "r²SCAN+rVV10", "program": "our DFT code", "energy_above_hull_meV_per_atom": 0, "magnetic_order": "none"}, "notes_on_the_results": {"notes": ["VASP then ran HSE06 on six of the defect's structures and on the perfect cell, with the atoms held. Those are the states that were stable in r²SCAN or might become so, with any other spin that lay lowest in PBEsol but that neither of the two could hold, and the hybrid hasn't tested any other charge. The valence-band top is the perfect cell's highest level, moved by r²SCAN's step from its k-point to the true top, and the gap of 2.6 eV is HSE06's by our DFT code.", "As the Fermi level rises through the gap, the defect's charge goes from +1 to 0, then −1. (+1/0) lies 0.12 eV above the valence-band top and 2.43 eV below the conduction-band bottom. (0/−1) lies 0.63 eV above the valence-band top and 1.93 eV below the conduction-band bottom.", "Counting from the valence-band top, the study from r²SCAN+rVV10's energies, in the same gap, has (+1/0) at 0.43 eV; (0/−1) at 0.91 eV.", "At a charge of +1, with three unpaired electrons and 82% of the atoms' spin on one Mn, it has 4 Se at 2.35 Å, where In had 4 Se at 2.55 to 2.63 Å. At a charge of 0, with four unpaired electrons and 91% of the atoms' spin on one Mn, it has 4 Se at 2.42 to 2.46 Å, where In had 4 Se at 2.55 to 2.63 Å. At a charge of −1, with five unpaired electrons and 98% of the atoms' spin on one Mn, it has 4 Se at 2.51 to 2.56 Å, where In had 4 Se at 2.55 to 2.63 Å.", "In HSE06 some of the charge is in a band at a charge of +4 and −2, so those are left out.", "HSE06 often makes so wide a gap too narrow, by a few tenths of an eV or, in the widest, by over 2 eV, so levels may lie further from one edge or both than is given, and one just inside the true gap may be missed."]}, "run_times": {"this_property": ["Our DFT code, r²SCAN single point, 2 runs (56 atoms): 53 s (2×2×2 k-mesh) and 74 s (3×3×3 k-mesh) on 4 vCPUs (Intel Xeon 6975P-C).", "Our DFT code, r²SCAN single point with band energies, 3 runs (56 atoms): from 82 s (3×3×3 k-mesh, bands at 4 k-points) to 6.0 min (2×2×2 k-mesh, bands at 12 k-points) on 4 vCPUs, summing to 11 min.", "Our DFT code, HSE06 single point with band energies (56 atoms, 4 k-points, bands at 2 k-points): 10 min on 32 vCPUs (AMD EPYC).", "Our DFT code, r²SCAN DFPT Γ-point phonons, permittivity and Born charges with their ground state (56 atoms, 16 k-points, further k-points of its own for the field's response): 14 min on 16 vCPUs (AMD EPYC).", "pydefect, finite-size charge corrections, 48 runs: 2 to 5 s each on 4 vCPUs (Intel Xeon), summing to 2.0 min.", "Its runs, timed or not, include those on the perfect crystal, and the semilocal search for the defect's structures."]}}